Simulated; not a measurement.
{"formula": "Cd4BeSe5", "space_group": "I-4", "property": "point defect", "of": {"defect": "Li on Be's site"}, "method": {"name": "DD-RSH-CAM supercell at one k-point, with the atoms held where r²SCAN+rVV10 left them after a search in PBEsol, and corrected for its size", "program": "VASP 6.6.1, with our DFT code for the band gap and the permittivities, and pydefect 0.10.1 for the correction", "known_error": "Four deep acceptors' levels were 0.4 to 1.2 eV deeper than measured."}, "notes": ["Charges from +1 to −1 were calculated, in a supercell of 50 atoms whose images lie 11.0 Å apart. There, at one mean-value k-point, away from Γ, VASP relaxed eight defect structures with PBEsol, and then, with r²SCAN+rVV10, the best at each charge that the defect held. A relaxation stops, often at its first step in the second functional, once it is predicted to gain under 4 meV more in the first or 8 meV in the second, and that gain is counted. One that runs out of steps may have up to 50 meV left. The size correction (after Kumagai and Oba) uses a static permittivity of 9.7 to 9.8 by axis.", "This Li has no valence electron left to give once the defect's charge is −1, so at +1 the further holes are on the host's atoms. Only the nearest neighbours are listed, so longer bonds may be left out.", "The remaining notes are on the crystal's structure and ground state.", "The gap in r²SCAN+rVV10 is typically 20 to 30% too narrow, by our tests."], "caution": "Some of these results are doubtful; see the notes after them.", "values": {"host_band_gap_eV": 2.44, "stable_charges": [1, -1], "further_charges_may_be_stable": true, "transition_levels": [{"charges": "+1/-1", "above_valence_band_eV": 0.41, "below_conduction_band_eV": 2.04}]}, "structure": {"cell": {"a": 9.291, "c": 5.929}, "sites": [["Cd", "8g", 0.1036, 0.2903, 0.4995], ["Be", "2a", 0, 0, 0], ["Se", "2c", 0, 0.5, 0.25], ["Se", "8g", 0.085, 0.8198, 0.7844]], "relaxed_in": "r²SCAN+rVV10", "starting_structure": "a calculated one, made by putting other elements into a structure from the Materials Project or the Crystallography Open Database and relaxing it with the learned potential PET-OMat"}, "ground_state": {"method": "r²SCAN+rVV10", "program": "our DFT code", "energy_above_hull_meV_per_atom": 15, "magnetic_order": "none"}, "notes_on_the_results": {"notes": ["VASP then ran DD-RSH-CAM on three of the defect's structures and on the perfect cell, with the atoms held. Those are the states that were stable in r²SCAN or might become so, and the hybrid hasn't tested any other charge. The valence-band top is the perfect cell's highest level, moved by r²SCAN's step from its k-point to the true top, and the gap of 2.4 eV is DD-RSH-CAM's by our DFT code. DD-RSH-CAM's share of exact exchange falls from 100% at short range to 16% at long range, which is the inverse of the crystal's electronic permittivity, and is half way between at 0.4 Å.", "As the Fermi level rises through the gap, the defect's charge goes from +1 to −1. (+1/−1) lies 0.41 eV above the valence-band top and 2.04 eV below the conduction-band bottom. It takes more than one electron at once (negative U), and there the charge 0 lies 0.32 eV higher by a hydrogen-like estimate.", "Counting from the valence-band top, the study from r²SCAN+rVV10's energies, in HSE06's gap of 2.0 eV, has (0/−1) shallow, about 0.089 eV from the valence-band top by a hydrogen-like model.", "At a charge of −1, it has 4 Se at 2.44 Å, where Be had 4 Se at 2.25 Å. At a charge of +1, it has 4 Se at 2.33 to 2.48 Å, where Be had 4 Se at 2.25 Å, and lies 0.5 Å off the site, and 2 Se atoms have moved 0.6 to 0.8 Å off their sites, and two Se have formed a bond of 2.42 Å.", "In DD-RSH-CAM some of the charge is in a band at a charge of 0, so that state is left out.", "These further numbers aren't settled. A state at a charge of 0 isn't counted, since some of the charge is in a band. If it is counted, then by DD-RSH-CAM's own states, at +1, 0 and −1, (+1/0) lies 0.39 eV above the valence-band top, and (0/−1) lies 0.43 eV above the valence-band top. The energy of so spread a hole depends on the cell. At its one k-point, the perfect crystal's highest filled level lies 0.11 eV below the valence-band top, and the hole gains up to 0.26 eV by exchange with itself.", "A charge of 0 came out stable in r²SCAN, and here its energy is only an estimate, so the level that skips it may be false."]}, "run_times": {"this_property": ["Our DFT code, r²SCAN DFPT permittivity and Born charges with their ground state (10 atoms, 96 k-points, 8×8×8 k-mesh for the density and further k-points of its own for the field's response): 92 s on 16 vCPUs (AMD EPYC).", "Our DFT code, RPA@r²SCAN dielectric matrix at one q-point with its ground state (10 atoms, 3 k-points, 1,068 empty bands, 150 eV screening cutoff): 36 s on 16 vCPUs (AMD EPYC).", "Our DFT code, DD-RSH-CAM single point (10 atoms, 81 k-points): 1.8 min on 16 vCPUs (AMD EPYC).", "Our DFT code, r²SCAN single point, 2 runs (10 atoms): 8 s (32 k-points) and 23 s (160 k-points) on 4 vCPUs (AMD EPYC).", "Our DFT code, r²SCAN single point with band energies, 2 runs (10 atoms, 32 k-points): 9 s (bands at 3 k-points) and 19 s (bands at 42 k-points) on 4 vCPUs (AMD EPYC).", "Our DFT code, HSE06 single point (10 atoms, 45 k-points): 55 s on 16 vCPUs (AMD EPYC).", "Our DFT code, r²SCAN single point with band energies (10 atoms, 5×5×5 k-mesh, bands at 4 k-points): 18 s on 4 vCPUs (AMD EPYC).", "Our DFT code, r²SCAN DFPT Γ-point phonons, permittivity and Born charges with their ground state (10 atoms, 81 k-points, 192-point k-mesh for the density and further k-points of its own for the field's response): 1.8 min on 16 vCPUs (AMD EPYC).", "pydefect, finite-size charge corrections, 9 runs: 2 to 4 s each on 4 vCPUs (AMD EPYC), summing to 27 s.", "Its runs, timed or not, include those on the perfect crystal, and the semilocal search for the defect's structures."]}}